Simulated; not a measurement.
{"formula": "Bi5O7(NO3)", "space_group": "P2_1/c", "property": "point defect", "of": {"defect": "Bi vacancy", "site": ["Bi", "4e", 0.3018, 0.5613, 0.4132]}, "method": {"name": "HSE06 supercell at one k-point, with the atoms held where r²SCAN left them after a search in PBEsol, and corrected for its size", "program": "VASP 6.6.1, with our DFT code for the band gap and the permittivities, and pydefect 0.10.1 for the correction"}, "notes": ["Charges from +3 to −3 were calculated, in a supercell of 128 atoms whose images lie 8.7 Å apart. There, at one mean-value k-point, away from Γ, VASP relaxed 41 defect structures with PBEsol, and then, with r²SCAN, the best at each charge that the defect held. A relaxation stops, often at its first step in the second functional, once it is predicted to gain under 4 meV more in the first or 8 meV in the second, and that gain is counted. One that runs out of steps may have up to 50 meV left. The size correction (after Kumagai and Oba) uses a static permittivity of 18 to 24 by axis. Of two sites it is on the one that is lowest at a charge of −3, by 0.71 eV in PBEsol. Its other charges were started only there, and on another site its levels may differ. Of the five sites that Bi has, only three were calculated.", "Each charge's spin was chosen at a k-point that splits degenerate levels, and in PBEsol unless another came close there, so a higher one may be the true one. Only the nearest neighbours are listed, so longer bonds may be left out.", "In such a compound of Bi, HSE06's gap may be too wide as well as too narrow, and the levels' depths err with it."], "caution": "Some of these results are doubtful; see the notes after them.", "values": {"host_band_gap_eV": 3.91, "stable_charges": [2, 1, 0, -1, -3], "transition_levels": [{"charges": "+2/+1", "above_valence_band_eV": 0.8, "below_conduction_band_eV": 3.11}, {"charges": "+1/0", "above_valence_band_eV": 1.3, "below_conduction_band_eV": 2.61}, {"charges": "0/-1", "above_valence_band_eV": 1.79, "below_conduction_band_eV": 2.12}, {"charges": "-1/-3", "above_valence_band_eV": 1.94, "below_conduction_band_eV": 1.97}]}, "structure": {"cell": {"a": 8.644, "b": 23.362, "c": 5.559, "beta": 108.34}, "sites": [["Bi", "4e", 0.0013, 0.2014, 0.1984], ["Bi", "4e", 0.3018, 0.5613, 0.4132], ["Bi", "4e", 0.3476, 0.6879, 0.905], ["Bi", "4e", 0.3478, 0.189, 0.8778], ["Bi", "4e", 0.3622, 0.0615, 0.4013], ["N", "4e", 0.0035, 0.0741, 0.6867], ["O", "4e", 0.0692, 0.6105, 0.9789], ["O", "4e", 0.0685, 0.5302, 0.7821], ["O", "4e", 0.145, 0.7453, 0.6602], ["O", "4e", 0.1496, 0.083, 0.8171], ["O", "4e", 0.1596, 0.234, 0.6006], ["O", "4e", 0.2525, 0.641, 0.529], ["O", "4e", 0.3986, 0.1455, 0.5705], ["O", "4e", 0.4579, 0.5291, 0.7729], ["O", "4e", 0.4805, 0.7427, 0.7164], ["O", "4e", 0.4877, 0.5968, 0.2937]], "relaxed_in": "r²SCAN", "starting_structure": "a measured one from the Crystallography Open Database"}, "ground_state": {"method": "r²SCAN", "program": "our DFT code", "energy_above_hull_meV_per_atom": 0, "magnetic_order": "none"}, "notes_on_the_results": {"notes": ["VASP then ran HSE06 on seven of the defect's structures and on the perfect cell, with the atoms held. Those are the states that were stable in r²SCAN or might become so, and the hybrid hasn't tested any other charge. The valence-band top is the perfect cell's highest level, moved by r²SCAN's step from its k-point to the true top, and the gap of 3.9 eV is HSE06's by our DFT code. These values leave out spin–orbit coupling, which narrows the ground state's gap by 0.06 eV.", "As the Fermi level rises through the gap, the defect's charge goes from +2 to +1, then 0, then −1, then −3. (+2/+1) lies 0.80 eV above the valence-band top and 3.11 eV below the conduction-band bottom. (+1/0) lies 1.30 eV above the valence-band top and 2.61 eV below the conduction-band bottom. (0/−1) lies 1.79 eV above the valence-band top and 2.12 eV below the conduction-band bottom. (−1/−3) lies 1.94 eV above the valence-band top and 1.97 eV below the conduction-band bottom. It takes more than one electron at once (negative U), and there the charge −2 lies 0.49 eV higher.", "Counting from the valence-band top, the study from r²SCAN's energies, in the same gap, has (+2/+1) at 0.96 eV; (+1/0) at 1.12 eV; (0/−1) at 1.67 eV; (−1/−3) at 1.88 eV.", "At a charge of −3, its 3 nearest O (at first 2.06 to 2.16 Å away) move by 0.2 to 0.5 Å outwards. At a charge of −1, one O atom nearby moves 2.0 Å, and then has 1 O at 1.46 Å, while one other O atom moves 1.2 Å away from the site. At a charge of 0, with one unpaired electron and 93% of the atoms' spin on two O, one O atom nearby moves 1.9 Å, and then has 1 O at 1.33 Å, while one other O atom moves 1.3 Å away from the site. At a charge of +1, with two unpaired electrons and 98% of the atoms' spin on two O, one O atom nearby moves 1.3 Å away from the site, and then has 1 N at 1.28 Å, while 2 other O atoms move 1.1 Å towards the site, and two O have formed a bond of 1.23 Å. At a charge of +2, with one unpaired electron and 63% of the atoms' spin on two O, one O atom nearby moves 1.3 Å away from the site, and then has 1 N at 1.28 Å, while 3 other O atoms move 0.7 to 1.1 Å, and two O have formed a bond of 1.23 Å.", "At a charge of +1, HSE06 leaves a force of 1.6 eV/Å, net of any in the perfect cell, on an atom, so that state might gain up to some tenths of an eV by relaxing.", "At a charge of +1 at least one starting structure didn't settle, or rearranged the whole cell, and is left out. It didn't settle on every site, so a lower one may have been missed. At a charge of −1 or above, the vacancy's holes can bond the anions around it in many ways. So further starting structures brought those anions together, or moved one towards the empty site. The most promising new structures, if any, were also relaxed in r²SCAN, and count where it finds them clearly lower. A still lower one isn't ruled out.", "The remaining notes are on the crystal's structure and ground state.", "Without spin–orbit coupling, a wide gap in r²SCAN of an oxide of Bi is typically within about 10% of the measured edge of absorption."], "on_the_method": {"known_error": "This sort of defect wasn't checked systematically, but donors' levels deeper than 0.1 eV were 0.3 eV from measured ones on average, and anion vacancies' 0.5 eV."}}, "run_times": {"this_property": ["Our DFT code, r²SCAN single point, 2 runs (64 atoms): 11 s (12 k-points) and 36 s (40 k-points) on 16 vCPUs (AMD EPYC).", "Our DFT code, HSE06 single point with band energies (64 atoms, 6 k-points, bands at 1 k-point): 5.1 min on 32 vCPUs (AMD EPYC).", "Our DFT code, r²SCAN single point with band energies (64 atoms, 20 k-points, bands at 4 k-points): 26 s on 16 vCPUs (AMD EPYC).", "Our DFT code, r²SCAN DFPT Γ-point phonons, permittivity and Born charges with their ground state (64 atoms, 12 k-points, further k-points of its own for the field's response): 8.8 min on 16 vCPUs (AMD EPYC).", "Our DFT code, r²SCAN DFPT Γ-point phonons with their ground state (64 atoms, 40 k-points): 58 min on 16 vCPUs (AMD EPYC).", "pydefect, finite-size charge corrections, 72 runs: 2 to 6 s each on 4 vCPUs, summing to 3.8 min.", "Its runs, timed or not, include those on the perfect crystal, and the semilocal search for the defect's structures."]}}